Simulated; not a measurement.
{"material": "amorphous Ga₃₉Sn₃₆Zn₂₅ oxide", "family": "amorphous oxide semiconductors", "design": {"base": "Ga", "second": "Zn", "second_percent": 25, "third": "Sn", "third_percent": 36, "fourth": null, "fourth_percent": 0}, "nominal_atomic_percent": {"Ga": 15.26, "O": 60.86, "Sn": 14.09, "Zn": 9.78}, "method": "One cell of this glass, which learned potentials quenched from the melt and DFT then relaxed. One cell's values scatter about the glass's. Springs kept the hot anions from pairing. So fast a quench leaves more disorder than a real glass has, and the composition may really crystallise or unmix. VASP then calculated the cells in r²SCAN+rVV10 at one k-point, without spin. A cell counts as relaxed if no force is over 0.15 eV/Å. A learned potential proposes how the ions follow a strain or a field, and directions in which it slides are pinned. That can leave one cell's modulus a fifth too high. The moduli are Voigt's averages, an upper bound. Neighbours are counted within 1.32 times the cation's usual distance to its three nearest anions, and their means are over the cations. The mean bond length averages each kind of bond's median. The formation energy is from the elements' crystals and molecules, whose runs had their own cutoff and k-meshes, with no correction. The electrons' responses are plain r²SCAN's. The spectrum is of independent electrons on a finer mesh, with the empty bands raised by HSE06's shift. Tauc's line is fitted where α is 30,000 to 200,000 per cm, and no gap is given where it ends well below the cells' lowest transitions. The index is at 633 nm, from ε∞ in a finite field, with that spectrum's dispersion.", "check_against_measurements": {"summary": "Against measurements on dense films and bulk glasses of oxides and oxynitrides, this method's mean error, and its root-mean-square error in a change, were: density 1% low and 5% (45 cases); Young's modulus 18% low and 21% (29 cases); index 1% high and 3% (34 cases); dielectric constant κ 3% low and 37% (76 cases); Tauc gap 13% low and 23% (31 cases, and 1 with no value). Over amorphous materials of all sorts, they were 1% high and 2% for 50 bond lengths, and 1% high and 13% for 53 coordination numbers. No formation energy or thermal conductivity was compared.", "properties": {"density": {"bar": "met", "least_change_taken_as_resolved": "12%"}, "Young's modulus": {"bar": "missed, with an error in a change of 21% (23% among films), against a bar of 11% and 64% for predicting no change", "least_change_taken_as_resolved": "26%"}, "refractive index": {"bar": "missed, with an error in a change of 4.1% among films, against a bar of 3.5% and 19% for predicting no change", "least_change_taken_as_resolved": "7%"}, "dielectric constant κ": {"bar": "missed, with an error in a change of 37% (45% among films), against a bar of 15% and 90% for predicting no change", "least_change_taken_as_resolved": "57%"}, "mean bond length": {"bar": "missed, with an error in a change of 2.7% among films, against a bar of 2% and 22% for predicting no change", "least_change_taken_as_resolved": "4%"}, "mean coordination number": {"bar": "missed, with an error in a change of 13% (15% among films), against a bar of 10% and 69% for predicting no change", "least_change_taken_as_resolved": "17%"}}}, "atoms_in_the_cell": {"Ga": 16, "O": 62, "Sn": 14, "Zn": 10}, "density_g_per_cm3": 5.966, "youngs_modulus_gpa": 117.196, "mean_coordination": 4.975, "mean_bond_length_angstrom": 1.996, "formation_energy_ev_per_atom": -1.819, "bulk_modulus_gpa": 108.859, "shear_modulus_gpa": 44.373, "failures": [], "structure_from_the_learned_potential": {"cubic_cell_side_angstrom": 10.782, "positions_angstrom": {"Ga": [[1.081, 1.256, 9.183], [6.721, 3.714, 10.583], [4.725, 10.781, 5.742], [8.817, 1.429, 0.867], [6.588, 3.498, 5.776], [1.035, 10.739, 1.142], [3.58, 7.956, 7.222], [9.712, 7.015, 4.621], [3.522, 9.694, 10.089], [0.87, 6.672, 6.587], [4.575, 2.42, 8.229], [1.682, 2.289, 6.505], [6.268, 10.111, 0.383], [8.978, 10.347, 9.216], [1.045, 8.078, 2.882], [6.76, 8.763, 4.304]], "O": [[10.235, 6.928, 2.843], [1.598, 5.095, 7.346], [2.807, 3.295, 5.437], [7.589, 5.081, 5.749], [9.194, 4.682, 8.228], [3.399, 9.529, 6.146], [4.1, 0.718, 4.129], [10.677, 2.583, 6.259], [5.415, 2.661, 9.842], [3.858, 3.153, 2.304], [10.061, 10.536, 4.618], [5.745, 7.646, 5.406], [9.061, 3.249, 4.345], [5.238, 3.682, 6.946], [4.756, 6.392, 7.549], [7.964, 10.753, 10.769], [0.054, 9.552, 2.069], [8.339, 2.828, 10.533], [6.394, 5.545, 10.612], [2.228, 9.408, 3.597], [8.429, 8.209, 5.101], [4.931, 6.196, 2.089], [2.621, 0.741, 1.823], [2.423, 1.448, 7.928], [5.24, 0.983, 7.195], [8.589, 1.016, 2.677], [8.792, 6.708, 0.265], [0.596, 7.968, 4.998], [1.585, 1.046, 5.035], [1.87, 7.731, 7.847], [1.259, 7.552, 0.997], [4.748, 5.092, 4.604], [6.364, 3.096, 1.507], [0.387, 10.061, 7.08], [4.369, 8.654, 8.809], [9.825, 8.753, 9.559], [7.298, 5.476, 2.781], [10.462, 5.528, 5.404], [1.726, 10.429, 10.088], [7.58, 8.602, 2.563], [8.06, 10.095, 7.671], [10.048, 1.076, 8.959], [0.881, 3.088, 9.757], [4.804, 0.169, 10.356], [1.845, 4.922, 0.72], [3.397, 3.889, 8.474], [6.208, 8.239, 0.117], [0.206, 6.024, 9.712], [3.583, 6.262, 10.043], [2.985, 6.701, 5.775], [4.983, 8.669, 3.354], [9.972, 7.37, 7.225], [6.166, 2.805, 4.156], [2.532, 6.774, 3.073], [10.687, 1.359, 0.789], [0.883, 2.62, 3.09], [7.259, 7.072, 8.397], [6.492, 10.524, 5.004], [9.995, 4.34, 1.432], [7.889, 2.544, 6.686], [3.531, 8.806, 0.962], [5.671, 0.217, 1.959]], "Sn": [[5.507, 4.271, 2.888], [9.303, 4.105, 6.286], [1.912, 4.876, 9.392], [3.62, 4.853, 6.58], [4.22, 6.986, 4.165], [9.191, 6.768, 8.955], [7.09, 6.925, 1.397], [2.762, 2.171, 3.639], [1.402, 9.829, 5.409], [3.872, 10.088, 2.572], [5.453, 6.933, 9.392], [10.296, 1.698, 4.303], [3.09, 6.646, 1.142], [10.638, 6.138, 0.945]], "Zn": [[9.143, 9.808, 2.915], [8.814, 4.34, 2.864], [0.749, 3.18, 1.147], [4.799, 1.872, 0.826], [7.22, 0.795, 6.941], [9.691, 3.089, 9.208], [0.714, 8.944, 8.676], [9.382, 9.272, 6.508], [6.717, 1.106, 3.428], [6.769, 6.582, 6.589]]}}, "structure_relaxed_by_dft": {"cubic_cell_side_angstrom": 10.718, "positions_angstrom": {"Ga": [[1.076, 1.227, 9.096], [6.683, 3.693, 10.507], [4.72, 0.011, 5.721], [8.77, 1.438, 0.836], [6.541, 3.517, 5.771], [1.048, 10.657, 1.114], [3.611, 7.902, 7.15], [9.607, 6.931, 4.593], [3.505, 9.609, 10.0], [0.898, 6.612, 6.524], [4.486, 2.342, 8.215], [1.674, 2.301, 6.46], [6.221, 10.064, 0.351], [8.926, 10.273, 9.139], [1.023, 8.018, 2.901], [6.689, 8.734, 4.291]], "O": [[10.123, 6.887, 2.818], [1.569, 5.001, 7.295], [2.778, 3.303, 5.361], [7.554, 5.09, 5.715], [9.14, 4.686, 8.174], [3.375, 9.491, 6.12], [4.079, 0.727, 4.108], [10.6, 2.547, 6.239], [5.356, 2.642, 9.817], [3.855, 3.148, 2.273], [9.911, 10.436, 4.648], [5.584, 7.731, 5.48], [8.986, 3.217, 4.324], [5.152, 3.576, 6.899], [4.716, 6.315, 7.502], [7.922, 10.685, 10.695], [0.085, 9.534, 2.133], [8.286, 2.8, 10.412], [6.348, 5.518, 10.544], [2.277, 9.311, 3.603], [8.25, 8.016, 5.18], [4.893, 6.153, 2.068], [2.618, 0.753, 1.807], [2.477, 1.454, 7.873], [5.232, 0.917, 7.214], [8.572, 1.037, 2.658], [8.728, 6.658, 0.268], [0.549, 7.945, 4.943], [1.556, 1.029, 4.992], [1.898, 7.654, 7.819], [1.227, 7.519, 0.996], [4.75, 5.098, 4.606], [6.415, 3.107, 1.536], [0.428, 10.018, 7.077], [4.406, 8.616, 8.725], [9.776, 8.689, 9.534], [7.257, 5.494, 2.815], [10.437, 5.472, 5.351], [1.715, 10.339, 10.001], [7.561, 8.553, 2.576], [7.989, 9.989, 7.607], [9.979, 1.068, 8.843], [0.89, 3.058, 9.678], [4.745, 0.187, 10.281], [1.833, 4.884, 0.741], [3.405, 3.892, 8.484], [6.157, 8.194, 0.118], [0.217, 5.995, 9.662], [3.55, 6.262, 9.978], [2.906, 6.644, 5.73], [4.992, 8.582, 3.274], [9.94, 7.334, 7.171], [6.119, 2.807, 4.151], [2.491, 6.688, 3.07], [10.633, 1.326, 0.736], [0.849, 2.588, 3.061], [7.229, 7.056, 8.336], [6.485, 10.501, 4.96], [9.907, 4.275, 1.393], [7.847, 2.556, 6.686], [3.491, 8.757, 0.959], [5.654, 0.228, 1.942]], "Sn": [[5.486, 4.268, 2.883], [9.258, 4.088, 6.244], [1.903, 4.855, 9.342], [3.606, 4.816, 6.559], [4.168, 6.963, 4.156], [9.145, 6.729, 8.901], [7.044, 6.899, 1.396], [2.735, 2.169, 3.597], [1.42, 9.764, 5.401], [3.872, 10.034, 2.555], [5.435, 6.88, 9.31], [10.203, 1.659, 4.281], [3.058, 6.609, 1.14], [10.559, 6.081, 0.956]], "Zn": [[9.067, 9.766, 2.853], [8.689, 4.239, 2.797], [0.746, 3.137, 1.121], [4.75, 1.875, 0.839], [7.203, 0.797, 6.899], [9.64, 3.068, 9.103], [0.737, 8.852, 8.653], [9.343, 9.238, 6.435], [6.697, 1.143, 3.397], [6.895, 6.721, 6.46]]}}, "run_times": ["melt and quench on the learned potential PET-MAD-S 1.6 (with VASP's single points, to correct its pressure), 6 runs (97 to 102 atoms): 2,751 to 5,926 s each on 16 vCPUs (AMD EPYC, Intel Xeon).", "r²SCAN+rVV10 relaxation in VASP, 6 runs (97 to 102 atoms): 856 to 1,338 s each on 16 vCPUs (AMD EPYC, Intel Xeon).", "r²SCAN response to a field in VASP, 4 runs (97 to 102 atoms): 1,611 to 3,378 s each on 16 vCPUs (AMD EPYC, Intel Xeon).", "r²SCAN+rVV10 force constants in VASP, 4 runs (97 to 102 atoms): 1,217 to 1,930 s each on 16 vCPUs (AMD EPYC).", "r²SCAN+rVV10 elastic constants in VASP, 6 runs (97 to 102 atoms): 2,441 to 3,510 s each on 16 vCPUs (AMD EPYC, Intel Xeon).", "HSE06 levels in VASP, 4 runs (97 to 102 atoms): 319 to 445 s each on 16 vCPUs (AMD EPYC, Intel Xeon).", "r²SCAN optical spectrum in VASP, 4 runs (97 to 102 atoms): 1,392 to 3,387 s each on 16 vCPUs (AMD EPYC, Intel Xeon)."]}